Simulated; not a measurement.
{"formula": "Sr2ScAlO5", "space_group": "Cmc2_1", "property": "spin–orbit splittings at the band edges", "method": {"name": "r²SCAN with spin–orbit coupling", "program": "dft", "known_error": "In our tests on 11 semiconductors with no atom heavier than tellurium, r²SCAN's split-off energies were typically 5% under the measured ones (in Carrier and Wei, arXiv:cond-mat/0403409), while its gaps are usually too narrow, and its spin splittings have had only one test against measurement (Sakano et al., arXiv:1205.3005)."}, "notes": ["The bands, and so the gap, were made self-consistent with spin–orbit coupling, with no atom moved.", "Coordinates of k are in the reciprocal axes of the conventional cell.", "The remaining notes are on the crystal's structure and ground state.", "The gap in r²SCAN is typically 20 to 30% too narrow, by our tests."], "structure": {"cell": {"a": 3.256, "b": 14.034, "c": 10.625}, "sites": [["Sr", "4a", 0, 0.1043, 0], ["Sr", "4a", 0, 0.138, 0.3547], ["Sc", "4a", 0, 0.2118, 0.6444], ["Al", "4a", 0, 0.4481, 0.2375], ["O", "4a", 0, 0.0438, 0.6618], ["O", "4a", 0, 0.288, 0.0178], ["O", "4a", 0, 0.3224, 0.2747], ["O", "4a", 0, 0.3506, 0.67], ["O", "4a", 0, 0.497, 0.8839]], "relaxed_in": "r²SCAN", "starting_structure": "a calculated one from the Alexandria database"}, "values": {"r²SCAN_gap_without_the_coupling_eV": 4.48, "r²SCAN_gap_with_the_coupling_eV": 4.48, "valence_top_at": "near k = (0, 0.17, 0)", "conduction_bottom_at": "zone-boundary point k = (0, 1, 0)", "valence_spin_splitting_meV": 5, "valence_spin_splitting_coefficient_α_eV_Å": "under 0.05", "conduction_spin_splitting_meV": 0, "conduction_spin_splitting_coefficient_α_eV_Å": "under 0.05"}, "ground_state": {"method": "r²SCAN", "program": "dft", "energy_above_hull_meV_per_atom": 78, "magnetic_order": "none"}, "notes_on_the_results": {"notes": ["Without the coupling, neither edge is a threefold level that lies clear of the other bands, so no split-off energy is given.", "Spins at the valence edge: the band's two branches lie 4.8 meV apart. The edge lies 0.075 Å⁻¹ from Γ, where time reversal makes them meet, and 1.1 meV higher than the band there. Near Γ they have no splitting that is linear in k, or one with a coefficient under 0.05 eV Å. The fit gives about 0.038, which is too small to be resolved here.", "Spins at the conduction edge: the band's two branches lie within 1 meV of each other. Near the zone-boundary point k = (0, 1, 0) they have no splitting that is linear in k, or one with a coefficient under 0.05 eV Å. The fit gives about 0.012, which is too small to be resolved here.", "The remaining notes are on the crystal's structure and ground state.", "The crystal lies 78 meV per atom above another structure of this formula, one built by analogy with a form of Sr₂ScGaO₅, in space group Ima2."]}, "run_times": {"this_property": ["r²SCAN+SOC single point with band energies (18 atoms, 81 k-points, with a search for the band edges over many further k-points): 49 s on 16 vCPUs (AMD EPYC)."]}}